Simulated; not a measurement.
{"formula": "GeTe2", "space_group": "C2/c", "property": "optical response and colour of a metal", "method": {"name": "r²SCAN+rVV10", "program": "dft", "known_error": "In our tests on 21 metals, its reflectance near 633 nm missed the measured one by 4 percentage points in the median, but by 19 to 28 in copper, TiN and AuAl₂, and in an earlier test by 38 in VN."}, "notes": ["The spectrum is that of independent particles, without local fields or spin–orbit coupling. The free electrons' damping isn't calculated, but taken as 0.1 eV. The transitions between bands are smeared by 0.1 eV, and their lifetimes, which would smooth peaks and dips, are left out.", "A reflectance is a flat surface's at normal incidence, and the colour is that of its mirror reflection in daylight. They and ε are means over polarisations. The film is free-standing and has that mean ε, and the sunlight is AM1.5G. The sphere is far smaller than the wavelength, and a value for a range is a mean over photon energy. The dip is the lowest clear local minimum from 390 to 750 nm, and its place is only rough.", "Local fields would change ε most for light polarised perpendicular to its chains."], "structure": {"cell": {"a": 11.08, "b": 6.756, "c": 6.626, "beta": 122.22}, "sites": [["Ge", "4e", 0, -0.0011, 0.25], ["Te", "8f", 0.1389, 0.2271, 0.6222]], "relaxed_in": "r²SCAN+rVV10", "starting_structure": "a calculated one from the Alexandria database"}, "values": {"unscreened_plasma_energy_of_free_electrons_eV": null, "polarisation_of_plasmon_and_onset": "none, as they are those of the mean ε", "lowest_plasmon_eV": null, "interband_onset_eV": null, "reflectance_percent": {"450 nm": 34, "550 nm": 33, "633 nm": 32, "650 nm": 33}, "permittivity_at_633_nm": {"ε1": 9.1, "ε2": 7.7}, "dip_in_reflectance": {"wavelength_nm": 390, "reflectance_percent": 28}, "interband_ε2": {"0.5 eV": 2.3, "0.75 eV": 2.2, "1 eV": 3.6, "1.25 eV": 6.5, "1.5 eV": 8.4, "2 eV": 7.5, "3 eV": 6.3, "5 eV": 9.8}, "colour_CIELAB": {"L*": 64, "a*": -2, "b*": -1, "C*": 2}, "sunlight_absorbed_by_an_opaque_piece_percent": 66, "daylight_through_a_10_nm_film_percent": 44, "width_of_hyperbolic_range_eV": 0.0, "absorption_of_a_small_sphere_in_water_um2_per_um3": {"400 to 700 nm": 10, "700 to 1350 nm": 3.2}, "mean_interband_ε2_from_800_to_2500_nm": 4.7}, "ground_state": {"method": "r²SCAN+rVV10", "program": "dft", "energy_above_hull_meV_per_atom": 60, "magnetic_order": "none"}, "notes_on_the_results": {"notes": ["In this method it is a semimetal, whose few free carriers depend on how the Fermi level is smeared. Their plasma energy comes out about 0.8 eV (1.0 at 10° from a, 0.7 nearly perpendicular to the ab plane and 0.7 along b), which is too rough to count as a value, and the plasmon gets none either.", "Up to 8 eV, the mean ε₂ of the transitions between bands has local peaks of 9.0 at 2.6 eV and 14 at 3.8 eV. It is already over 1 at 0.3 eV, the lowest energy that is looked at, so no onset is given.", "At 633 nm, by axis, ε is 5.6 + 7.0i nearly perpendicular to the bc plane, 7.8 + 4.8i along b and 14 + 12i at 7° from c. Depending on the polarisation, the reflectance runs from 27 to 41%, a contrast of 14 points.", "Between 0.5 and 5 eV, a small sphere of it in water absorbs with its most prominent peak at 2.92 eV, where its cross-section for each volume is 16 μm² per μm³ and ε is 3.0 + 9.1i for the polarisation that absorbs most. By 5 eV that cross-section has risen further, to 41. The sphere's plasmon needs ε₁ near −3.5 and a small ε₂.", "From 4.07 eV to 6.82 eV, ε₁ is negative for one polarisation and positive for another. But to count as hyperbolic it has to be larger in size than ε₂ in both, and no such range is 0.05 eV wide. Within that stretch it comes nearest at 4.96 eV, where ε is −5.4 + 11i at 3° from c and 4.3 + 8.6i nearly perpendicular to the bc plane.", "The remaining notes are on the crystal's structure and ground state.", "Another structure of this formula, one built by analogy with a form of GeSe₂, in space group I-42d, whose strongest bonds, judged by their lengths, form a three-dimensional network, lies 35 meV per atom below the crystal."]}, "run_times": {"this_property": ["r²SCAN+rVV10 single point with independent-particle optics (6 atoms, 336 k-points, 103 bands, k·p interpolation between the k-points): 27 s on 16 vCPUs (AMD EPYC)."]}}